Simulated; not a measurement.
{"formula": "Zn2Mn3O8", "space_group": "P6_3mc", "property": "piezoelectric response", "method": {"name": "r²SCAN+U (U = 1.7 eV on Mn), from the Berry phases and stresses of strained cells, the Born charges and the vibrations at Γ, at 0 K, with those charges from Berry phases, and with the electronic permittivity in HSE06, in its magnetic order", "program": "dft", "known_error": "In our tests of r²SCAN on three crystals like wurtzite, d₃₃ was 2 to 20% from the measured one, and a soft crystal's coefficients, or those whose electrons' and atoms' parts largely cancel, can be much further off; none of those tests was on a magnet."}, "notes": ["Perturbation theory here doesn't take r²SCAN with spin, so the electronic permittivity, on which k² and g rest in part, is HSE06's. In our tests HSE06's electronic permittivity was 5% below the measured one in MnO, and 7 to 25% below PBEsol+U's in four oxides.", "The coefficients are the independent ones of one domain, in Voigt's notation, with x along a and y in the plane of a and b. e is for a held strain, and d for a free crystal. Both change sign in the inverted crystal.", "The remaining notes are on the crystal's structure and ground state.", "In our tests on oxides, the gap in r²SCAN with a U missed measured ones by 0.5 eV on average, and was about as often too wide as too narrow.", "r²SCAN+U can choose the wrong magnetic order, or give one to a crystal that really has none."], "caution": "The crystal's structure or ground state is in some doubt; see the notes after the results.", "structure": {"cell": {"a": 5.756, "c": 9.234}, "sites": [["Zn", "2b", "1/3", "2/3", 0], ["Zn", "2b", "1/3", "2/3", 0.3861], ["Mn", "6c", 0.1636, 0.8364, 0.6742], ["O", "2a", 0, 0, 0.0688], ["O", "2b", "1/3", "2/3", 0.7821], ["O", "6c", 0.158, 0.842, 0.2768], ["O", "6c", 0.482, 0.518, 0.5561]], "relaxed_in": "r²SCAN+U (U = 1.7 eV on Mn)", "starting_structure": "a calculated one from the Materials Project"}, "values": {"largest_longitudinal_e_C_per_m2": 0.15, "largest_longitudinal_d_pC_per_N": 0.3, "largest_shear_d_pC_per_N": 0.4, "size_of_hydrostatic_d_pC_per_N": 1.2, "largest_longitudinal_g_mV_m_per_N": 2.8, "largest_thickness_coupling_k2_percent": 0.1, "largest_shear_thickness_coupling_k2_percent": 0.0, "largest_clamped_film_e31f_C_per_m2": 0.19, "largest_harvesting_figure_GPa": 0.44, "e_C_per_m2": {"e15": 0.01, "e31": 0.26, "e33": 0.14}, "d_pC_per_N": {"d15": 0.3, "d31": 0.5, "d33": 0.1}, "elastic_constants_GPa": {"C11": 343, "C12": 130, "C13": 106, "C33": 208, "C44": 43.0}}, "ground_state": {"method": "r²SCAN+U", "program": "dft", "energy_above_hull_meV_per_atom": 14, "magnetic_order": "ferromagnetic"}, "notes_on_the_results": {"notes": ["The longitudinal e is largest in size along any direction 37° from c, at +0.15 C/m². Of that, +0.05 comes from the electrons with the atoms held, and +0.10 from the atoms' shifts, to which the vibration at 451 cm⁻¹ (79% O and 21% Mn, by kinetic energy) gives +0.24.", "A plate's most nearly longitudinal thickness vibration has a coupling k² of up to 0.1%, with the plate's normal along any direction 27° from c. Along it, the static permittivity with the cell held is 10.6, and the stiffness against stretching is 209 GPa. A shear thickness vibration's k² is under 0.1% in any cut.", "In a film that its substrate holds in the plane, the transverse coefficient e₃₁,f, which is the charge on its faces for a stretch in the plane, is up to 0.19 C/m² in size, with the film's normal along c. With that normal, e₃₁,f is +0.19 C/m² for any stretch in the plane. Of the +0.19, −0.11 comes from the electrons with the atoms held, and +0.30 from the atoms' shifts, to which the vibration at 162 cm⁻¹ (93% Zn, by kinetic energy) gives +0.16. The harvesting figure e₃₁,f²/ε is up to 0.44 GPa, with the normal along c, where the film's relative permittivity is 9.3.", "In size, the largest longitudinal d is 0.3 pC/N, along any direction 51° from c. The largest voltage coefficient g of a plate with electrodes on its faces, which is d over the free crystal's permittivity, both along its normal, is 2.8 mV m/N, along any direction 44° from c. The largest shear coefficient of any cut is 0.4 pC/N in size, with the field along any direction 31° from c, and the shear in a plane that contains the field. The hydrostatic coefficient, which is the polarisation that an equal pressure on all sides gives, is 1.2 pC/N in size. For a field along the polar axis, in whichever sense gives the larger result, the least of the three principal strain coefficients is 0.1 pC/N. That is no further from zero than its error of 0.8 pC/N, so its sign isn't settled.", "For comparison, the crystal was relaxed again and calculated wholly in PBEsol, with a U of 3.9 eV on Mn. Its volume there is 0.1% larger. Its gap on the k-mesh is then 0.99 eV. That gives a largest longitudinal e of 0.20 C/m² and d of 0.5 pC/N. That relaxation, and any run in PBEsol with phonons or Berry phases, count in this record's times, but not in its values.", "The remaining notes are on the crystal's structure and ground state.", "The crystal lies 14 meV per atom above another structure of this formula, one built by analogy with a form of Co₂Mn₃O₈, in space group Pmn2_1."]}, "run_times": {"this_property": ["r²SCAN+U finite-difference Γ-point phonons with their ground state (26 atoms, 75 k-points, spin-polarised): 7.3 min on 16 vCPUs (Intel Xeon).", "r²SCAN+U single point with Berry-phase polarisation (26 atoms, 100 k-points, spin-polarised): 54 s on 4 vCPUs (Intel Xeon).", "r²SCAN+U single point with Berry-phase polarisation, 25 runs (26 atoms, spin-polarised): from 15 s (144 k-points) to 65 s (100 k-points) on 16 vCPUs, summing to 14 min.", "HSE06 single point (26 atoms, 18 k-points, spin-polarised): 24 s on 16 vCPUs (AMD EPYC).", "HSE06 DFPT permittivity and Born charges with their ground state (26 atoms, 18 k-points, further k-points of its own for the field's response, spin-polarised): 6.3 min on 32 vCPUs (Intel Xeon).", "PBEsol+U single point, 2 runs (26 atoms, spin-polarised): 18 s (48 k-points) and 56 s (196 k-points) on 4 vCPUs (AMD EPYC).", "PBEsol+U relaxation (26 atoms, 100 k-points, spin-polarised, 6 steps): 21 s on 16 vCPUs (AMD EPYC).", "PBEsol+U single point with band energies, 2 runs (26 atoms, 196 k-points, spin-polarised): 21 s (bands at 19 k-points) and 34 s (bands at 61 k-points) on 16 vCPUs (AMD EPYC).", "PBEsol+U DFPT Γ-point phonons, permittivity and Born charges with their ground state (26 atoms, 108 k-points, further k-points of its own for the field's response, spin-polarised): 5.1 min on 16 vCPUs (Intel Xeon).", "PBEsol+U single point with Berry-phase polarisation, 3 runs (26 atoms, 144 k-points, spin-polarised): 46 s each on 4 vCPUs (Intel Xeon), summing to 2.3 min.", "PBEsol+U single point with Berry-phase polarisation, 2 runs (26 atoms, 144 k-points, spin-polarised): 19 to 24 s each on 16 vCPUs.", "Together these used 11 vCPU-hours."]}}